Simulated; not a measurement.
{"formula": "Sr8Sb4OF2", "space_group": "I4/mmm", "property": "refractive index and optical absorption", "method": {"name": "r²SCAN+rVV10 by independent particles, moved to HSE06's gap, without excitons, local fields, phonons or spin–orbit coupling", "program": "dft", "known_error": "In our tests on 54 crystals with direct gaps over 1.2 eV, it missed the refractive index measured below the gap by 3% on average, while Abbe numbers were about a quarter too high, and absorption near the edge was often only half the measured."}, "notes": ["If p, d or f levels of Sb form a band edge, spin–orbit coupling mixes them, which can brighten a weak or forbidden transition, though not one that parity forbids, and can shrink the spread between polarisations.", "The onsets share the error of HSE06's gap. In our tests on 150 semiconductors to which it gave 1 to 4 eV, HSE06 missed the measured gap by 0.3 eV on average, and was up to about 1 eV too narrow in ionic ones.", "Coordinates of k are in the reciprocal axes of the conventional cell.", "The remaining notes are on the crystal's structure and ground state.", "The gap in r²SCAN+rVV10 is typically 20 to 30% too narrow, by our tests.", "With spin–orbit coupling a gap in r²SCAN+rVV10 is usually too narrow, so it needn't be nearer the real one than the gap without."], "caution": "Some of these results are doubtful; see the notes after them.", "values": {"refractive_index_at_long_wavelengths": 2.64, "electronic_permittivity": 6.95, "refractive_index_at_589_nm": 3.04, "refractive_index_at_589_nm_by_polarisation": {"across c": 3.07, "along c": 2.98}, "birefringence_at_long_wavelengths": 0.081, "birefringence_at_589_nm": 0.093, "abbe_number": null, "onset_of_direct_absorption_at_1_per_μm_eV": 1.67, "onset_above_band_gap_eV": 0.13, "onset_of_direct_absorption_at_10_per_μm_eV": 2.52, "direct_absorption_at_589_nm_per_μm": 5.6, "efficiency_of_an_ideal_solar_cell_0.5_μm_thick_by_direct_absorption_percent": 27.3}, "structure": {"cell": {"a": 4.909, "c": 35.729}, "sites": [["Sr", "4c", 0, 0.5, 0], ["Sr", "4d", 0, 0.5, 0.25], ["Sr", "4e", 0, 0, 0.0828], ["Sr", "4e", 0, 0, 0.3407], ["Sb", "4e", 0, 0, 0.1781], ["Sb", "4e", 0, 0, 0.4333], ["O", "2a", 0, 0, 0], ["F", "4e", 0, 0, 0.2715]], "relaxed_in": "r²SCAN+rVV10", "starting_structure": "a calculated one, made by putting other elements into a structure from the Materials Project or the Crystallography Open Database and relaxing it with the learned potential PET-OMat"}, "ground_state": {"method": "r²SCAN+rVV10", "program": "dft", "energy_above_hull_meV_per_atom": 17, "magnetic_order": "none"}, "notes_on_the_results": {"notes": ["Every transition is moved up by 0.24 eV, which makes the least direct gap 1.54 eV, as in HSE06. That is also its band gap.", "The transition across r²SCAN+rVV10's least direct gap, at the zone-boundary point k = (0, 0, 1), is weak: its Kane energy 2|p|²/m is 0.52 eV, as a mean over polarisations (0.78 across c and 0.00 along c). That is summed over the 2 transitions within about 0.03 eV of the lowest. The first transition at that point whose mean Kane energy is 1 eV or more lies 0.13 eV higher.", "Some polarisation reaches 1 per μm at 1.66 eV, and at 2.24 eV all of them do, a spread of 0.58 eV. By axis, it is first reached at 1.66 eV across c and 2.24 eV along c.", "Up to 9 eV, the mean ε₂, smoothed, has peaks of 12 at 3.4 eV and 9.7 at 4.6 eV.", "Light of 589 nm lies above the direct gap, so the index there is the real part of a complex one, which we haven't tested and which can change fast with the wavelength. The mean index rises by 0.2283 from 656 to 486 nm, for an Abbe number of 8.9, which doesn't count, since the crystal absorbs at or near those wavelengths.", "Sunlight (AM1.5G) offers 27.5 mA/cm² above the band gap of 1.54 eV, of which a film 500 nm thick on a mirror, with no reflection at its front, absorbs 23.9. With only the radiative loss of a perfect absorber with that gap, a film's efficiency would be 27.3%.", "Spin–orbit coupling, which is left out, narrows the least direct gap by 0.19 eV, and may move the onsets by as much. The absorption at 589 nm could then be much stronger."]}, "run_times": {"this_property": ["HSE06 single point with band energies (15 atoms, 49 k-points, bands at 3 k-points): 47 s on 16 vCPUs (AMD EPYC).", "r²SCAN+rVV10 single point with independent-particle optics, 2 runs (15 atoms, 49 k-points): 42 s (1 k-point for the optics, 64 empty bands) and 5.1 min (117 empty bands) on 4 vCPUs (AMD EPYC).", "Together these used 36 vCPU-minutes."]}}